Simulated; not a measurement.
{"formula": "MnCrGeO6", "space_group": "P4_2nm", "property": "altermagnetism and spin splitting", "method": {"name": "r²SCAN+U (U = 1.7 eV on Mn and 1 eV on Cr)", "program": "dft", "known_error": "Its classing of a given order agreed with a second analysis for all 137 antiferromagnets in our tests, so it is as sure as the calculated order and structure."}, "notes": ["In the calculated order, spins are parallel out to 2.89 Å, and opposed in half of the Cr–Mn pairs at 3.44 Å and in all of the Cr–Cr pairs at 4.40 Å. The real crystal's pattern can be another.", "The remaining notes are on the crystal's structure and ground state.", "In our tests on oxides, the gap in r²SCAN with a U missed measured ones by 0.5 eV on average, and was about as often too wide as too narrow.", "r²SCAN+U can choose the wrong magnetic order, or give one to a crystal that really has none."], "values": {"is_altermagnet": false, "largest_spin_moment_within_a_sphere_μB": 2.59, "best_other_order_less_best_altermagnet_meV_per_magnetic_atom": -24}, "structure": {"cell": {"a": 4.397, "c": 8.702}, "sites": [["Mn", "2a", 0, 0, 0], ["Cr", "2a", 0, 0, 0.332], ["Ge", "2a", 0, 0, 0.6642], ["O", "4c", 0.1956, 0.1956, 0.8307], ["O", "4c", 0.1959, 0.1959, 0.5004], ["O", "4c", 0.1966, 0.1966, 0.1644]], "relaxed_in": "r²SCAN+U (U = 1.7 eV on Mn and 1 eV on Cr)", "starting_structure": "a calculated one from the Alexandria database"}, "ground_state": {"method": "r²SCAN+U", "program": "dft", "energy_above_hull_meV_per_atom": 21, "magnetic_order": "antiferromagnetic"}, "notes_on_the_results": {"notes": ["It isn't an altermagnet, since a translation takes one spin's atoms to the other's, which makes the two spins' bands the same at every k-point. Of the orders that were searched, the best altermagnet lies 24 meV per Mn or Cr atom higher. That compares the best order of each sort on the structure and k-points of the search's rougher runs, and so leaves out what each gains by relaxing."]}}